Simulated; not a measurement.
{"formula": "Ni2Fe3Sn(PO4)6", "space_group": "R3", "property": "band gap", "method": {"name": "HSE06, without phonons or spin–orbit coupling", "program": "dft", "known_error": "In our tests HSE06 left no gap in two magnets that are measured to have one of about 1 eV or more."}, "notes": ["The calculation keeps the crystal's symmetry, so it could miss a gap that needs orbitals or charges to order, or atoms to pair.", "The remaining notes are on the crystal's structure and ground state.", "r²SCAN+U can choose the wrong magnetic order, or give one to a crystal that really has none."], "caution": "Some of these results are doubtful; see the notes after them.", "values": {"band_gap_eV": 0.0, "sizes_of_the_largest_moments_within_atomic_spheres_μB": {"Fe": 4.0, "Ni": 1.77}}, "structure": {"cell": {"a": 8.578, "c": 20.529}, "sites": [["Ni", "3a", 0, 0, 0], ["Ni", "3a", 0, 0, 0.4958], ["Fe", "3a", 0, 0, 0.1415], ["Fe", "3a", 0, 0, 0.3516], ["Fe", "3a", 0, 0, 0.6403], ["Sn", "3a", 0, 0, 0.8541], ["P", "9b", 0.0044, 0.2975, 0.2465], ["P", "9b", 0.0345, 0.6674, 0.4123], ["O", "9b", 0.0057, 0.7993, 0.8083], ["O", "9b", 0.0111, 0.8333, 0.4211], ["O", "9b", 0.0152, 0.2042, 0.3073], ["O", "9b", 0.0171, 0.1836, 0.9231], ["O", "9b", 0.1384, 0.4657, 0.8516], ["O", "9b", 0.1422, 0.675, 0.3527], ["O", "9b", 0.168, 0.6813, 0.7377], ["O", "9b", 0.1676, 0.4883, 0.2372]], "relaxed_in": "r²SCAN+U (U = 2.4 eV on Ni and 2.5 eV on Fe)", "starting_structure": "a calculated one from the Materials Project"}, "ground_state": {"method": "r²SCAN+U", "program": "dft", "energy_above_hull_meV_per_atom": 46, "band_gap_eV": 0.0, "band_gap_with_spin_orbit_eV": 0.0, "magnetic_order": "ferromagnetic", "kind_of_order_is_decided_in_this_method": false}, "notes_on_the_results": {"notes": ["It isn't counted as a half-metal in HSE06: the minority spin has a gap of 3.63 eV, but the Fermi level lies at or beyond its lower edge.", "HSE06's run for the gap ends with other moments than the ground state's: the net moment per formula unit goes from 18.55 to 18.02 μB.", "The remaining notes are on the crystal's structure and ground state.", "The magnetic order is undecided, since the lowest states are too close to rank with confidence.", "The ground state's Fermi level lies about 0.1 eV below a gap of about 2.6 eV, with 1 hole between them for every 36 atoms. A functional without exact exchange, or a high symmetry, can spread out a carrier that the real crystal traps.", "The crystal comes out as a metal with its U, which suits insulators: a U favours moments, and an order of charges or orbitals that would open a gap can be missed."]}, "run_times": {"this_property": ["HSE06 single point with band energies, 2 runs (36 atoms, 50 k-points, bands at 3 k-points, spin-polarised): 2.9 to 3.1 min each on 32 vCPUs (AMD EPYC).", "PBEsol+U single point, 2 runs (36 atoms, 9 k-points, spin-polarised): 35 s each on 4 vCPUs (Intel Xeon).", "PBEsol+U search for the lowest filling of the orbitals (36 atoms, 9 k-points, spin-polarised, light settings): 3.2 min on 4 vCPUs (Intel Xeon 6975P-C).", "Together these used 3.5 vCPU-hours."]}}